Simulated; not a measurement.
{"material": "amorphous Al₂Sn₂O₇ on AlGaAs₂", "family": "amorphous insulators on silicon, germanium and other cubic channels", "design": {"channel": "AlGaAs2", "host": "Sn", "guest": "Al", "share": 0.5, "nitrogen": 0}, "what": "one cell of amorphous Al₂Sn₂O₇", "formula": "Al22Sn22O77", "method": "Quenched from the melt with the learned potential PET-MAD, which also gave the vibrations, and relaxed with its cell in r²SCAN (our DFT code). The gap with vibrations is from one snapshot, so its difference from the gap at rest is noisy. A gap is at Γ. It passes over one filled level for every 20 anions, and up to as many empty ones that are spread over fewer than ten atoms. The optical permittivity is from r²SCAN in VASP.", "check_against_measurements": {"summary": "This method failed its check, against internal photoemission from one group on 12 channels and photoemission from seven groups on silicon. Between channels, a change in the insulator's conduction edge over the channel's valence edge was 0.68 eV off (root mean square), where 0.5 was allowed and predicting no change gives 0.70. A change of insulator was 0.69 eV off for electrons, against 0.64, and 0.87 for holes, against 0.92. Without silica, both were about twice as far off as predicting no change. Against internal photoemission, the conduction edges of insulators other than silica lay 0.5 eV too low on silicon, on average, and 0.5 eV too high on germanium. Barriers for holes were 0.7 eV too high on average, and Al₂O₃'s and HfO₂'s on silicon 0.9 to 2.3 eV too high. Nine of the alloy channels weren't compared, SiGe among them. The channel's gap, which the barrier for electrons subtracts, is unchecked, as are the density, the permittivity and the bonds.", "properties": {}}, "caveats": ["By our own rule, a cell is partly crystallised if its cations' strongest Bragg peak is over half a perfect crystal's. Glassy ones have 0.15 to 0.4 of it, and some lie between.", "The hybrid's gaps of these glasses can miss those of real films by about 2 eV either way. Silica's is 9.9 eV against a measured 8.9 (Afanas'ev and Stesmans, 2000)."], "quench_ps": 14.4, "partly_crystallised": false, "density_g_cm3": 4.901, "optical_permittivity_zz": 3.436, "gap_ev": {"r2scan": 2.445, "hse06": 3.529, "dielectric_dependent_pbe0": 4.676, "dielectric_dependent_pbe0_with_vibrations": 4.549}, "cations": {"Al": {"anions_around": 4.727, "median_bond_angstrom": 1.823}, "Sn": {"anions_around": 5.682, "median_bond_angstrom": 2.058}}, "largest_force_left_ev_angstrom": 0.021, "structure_from_learned_potential": {"lattice_angstrom": [[11.488, 0.0, 0.0], [0.0, 11.488, 0.0], [0.0, 0.0, 11.488]], "sites_fractional": [["O", 0.3776, 0.3135, 0.5376], ["O", 0.6446, 0.0681, 0.087], ["O", 0.1562, 0.8761, 0.5936], ["Sn", 0.1806, 0.4386, 0.0907], ["Sn", 0.0276, 0.9798, 0.522], ["Sn", 0.3542, 0.1468, 0.4719], ["Al", 0.6058, 0.8401, 0.7204], ["O", 0.2046, 0.6694, 0.7476], ["O", 0.4605, 0.2253, 0.1046], ["O", 0.5784, 0.5576, 0.995], ["Sn", 0.8994, 0.2042, 0.6136], ["Al", 0.4042, 0.7804, 0.8778], ["O", 0.8641, 0.0314, 0.8894], ["Sn", 0.3614, 0.5866, 0.3164], ["O", 0.888, 0.6845, 0.1127], ["O", 0.9423, 0.8134, 0.5359], ["Al", 0.0678, 0.2371, 0.3506], ["O", 0.3639, 0.4113, 0.058], ["Al", 0.8962, 0.4741, 0.7244], ["O", 0.6336, 0.9457, 0.8673], ["O", 0.6628, 0.998, 0.3564], ["Al", 0.5777, 0.6216, 0.1342], ["Al", 0.7685, 0.7526, 0.1832], ["O", 0.251, 0.5336, 0.459], ["Al", 0.929, 0.7547, 0.3926], ["O", 0.5443, 0.7342, 0.8134], ["Al", 0.6306, 0.2001, 0.6062], ["O", 0.1752, 0.4483, 0.6621], ["O", 0.5133, 0.5841, 0.4181], ["O", 0.5445, 0.4792, 0.2134], ["O", 0.6509, 0.7604, 0.079], ["O", 0.4069, 0.5283, 0.6429], ["Al", 0.4341, 0.5067, 0.9554], ["O", 0.5956, 0.2511, 0.2786], ["O", 0.022, 0.2376, 0.7662], ["O", 0.9584, 0.0397, 0.6777], ["O", 0.2076, 0.5728, 0.2039], ["Al", 0.208, 0.6487, 0.9065], ["O", 0.1991, 0.4964, 0.9225], ["O", 0.7475, 0.1407, 0.7009], ["O", 0.3215, 0.7614, 0.3252], ["O", 0.1302, 0.0071, 0.8481], ["Al", 0.281, 0.3838, 0.4407], ["Sn", 0.0948, 0.9481, 0.2497], ["Sn", 0.591, 0.9143, 0.0344], ["Sn", 0.0428, 0.6389, 0.1927], ["O", 0.9863, 0.4756, 0.8446], ["Sn", 0.3402, 0.2288, 0.9784], ["O", 0.4357, 0.6732, 0.1723], ["O", 0.9409, 0.3302, 0.3642], ["O", 0.3845, 0.1489, 0.3044], ["O", 0.4029, 0.9587, 0.4504], ["Sn", 0.1712, 0.8467, 0.7597], ["O", 0.2929, 0.0867, 0.6219], ["Sn", 0.2831, 0.8415, 0.4733], ["Al", 0.2598, 0.5762, 0.6224], ["Sn", 0.53, 0.0972, 0.2236], ["O", 0.2438, 0.8909, 0.1578], ["O", 0.3148, 0.302, 0.8128], ["O", 0.7993, 0.8019, 0.3298], ["O", 0.3655, 0.0695, 0.9065], ["O", 0.7497, 0.4533, 0.767], ["O", 0.0554, 0.7789, 0.2951], ["Sn", 0.9387, 0.6023, 0.9625], ["Al", 0.7123, 0.4653, 0.6053], ["O", 0.8923, 0.596, 0.6336], ["O", 0.6875, 0.634, 0.2417], ["O", 0.3453, 0.71, 0.5642], ["O", 0.0379, 0.95, 0.0828], ["O", 0.9459, 0.9587, 0.364], ["O", 0.4302, 0.8535, 0.0109], ["Sn", 0.4468, 0.3628, 0.6919], ["O", 0.7433, 0.5058, 0.4588], ["O", 0.0657, 0.1221, 0.2423], ["O", 0.4955, 0.9264, 0.2026], ["Sn", 0.8861, 0.7515, 0.696], ["Al", 0.8025, 0.9611, 0.3003], ["O", 0.3605, 0.8803, 0.7577], ["O", 0.0078, 0.7995, 0.8014], ["Al", 0.6427, 0.5206, 0.3337], ["O", 0.6075, 0.3535, 0.6025], ["O", 0.0091, 0.1518, 0.4851], ["O", 0.8758, 0.3748, 0.6095], ["O", 0.2368, 0.8116, 0.9199], ["O", 0.8064, 0.9103, 0.1491], ["Al", 0.8707, 0.4691, 0.3726], ["Al", 0.4978, 0.6411, 0.5657], ["O", 0.0051, 0.4914, 0.096], ["Sn", 0.8773, 0.0451, 0.068], ["Al", 0.0023, 0.0977, 0.8377], ["Al", 0.1041, 0.1977, 0.1072], ["Al", 0.7516, 0.0097, 0.7864], ["O", 0.9889, 0.1629, 0.0056], ["O", 0.1284, 0.3174, 0.2033], ["O", 0.3584, 0.4055, 0.3052], ["Sn", 0.6402, 0.5761, 0.8281], ["Al", 0.3825, 0.8217, 0.1802], ["O", 0.0894, 0.6782, 0.0078], ["O", 0.6266, 0.5918, 0.6487], ["Sn", 0.2104, 0.9654, 0.0017], ["O", 0.3634, 0.6383, 0.9252], ["O", 0.5127, 0.1988, 0.7262], ["O", 0.5357, 0.1283, 0.5053], ["O", 0.5066, 0.4458, 0.8343], ["O", 0.7617, 0.4166, 0.2717], ["Al", 0.4692, 0.3459, 0.2084], ["Sn", 0.7678, 0.2511, 0.3248], ["O", 0.7594, 0.1994, 0.4921], ["O", 0.8069, 0.6619, 0.8595], ["O", 0.201, 0.256, 0.4239], ["Sn", 0.5681, 0.952, 0.4924], ["O", 0.5627, 0.9809, 0.6699], ["O", 0.1642, 0.2921, 0.981], ["Sn", 0.1424, 0.3689, 0.8099], ["Sn", 0.4132, 0.0536, 0.74], ["O", 0.2354, 0.1173, 0.0797], ["O", 0.9483, 0.5995, 0.349], ["O", 0.7599, 0.8699, 0.7057], ["O", 0.826, 0.114, 0.2331], ["O", 0.1731, 0.9671, 0.4048], ["O", 0.5722, 0.7904, 0.5676]]}, "structure_after_r2scan": {"lattice_angstrom": [[11.402, 0.158, 0.339], [0.158, 11.572, 0.155], [0.339, 0.155, 11.408]], "sites_fractional": [["O", 0.3775, 0.3243, 0.542], ["O", 0.6644, 0.06, 0.0723], ["O", 0.1604, 0.8953, 0.6011], ["Sn", 0.1782, 0.4368, 0.0928], ["Sn", 0.0199, 0.9709, 0.5202], ["Sn", 0.3584, 0.1629, 0.4749], ["Al", 0.6155, 0.8445, 0.7196], ["O", 0.1963, 0.676, 0.748], ["O", 0.473, 0.2259, 0.0991], ["O", 0.5774, 0.5573, 0.9937], ["Sn", 0.8966, 0.1992, 0.6123], ["Al", 0.4012, 0.7807, 0.8764], ["O", 0.8727, 0.039, 0.8897], ["Sn", 0.3623, 0.588, 0.3169], ["O", 0.8804, 0.6784, 0.1132], ["O", 0.9623, 0.7972, 0.5311], ["Al", 0.0752, 0.2354, 0.3553], ["O", 0.3579, 0.4064, 0.0555], ["Al", 0.899, 0.4642, 0.7226], ["O", 0.6566, 0.9373, 0.8561], ["O", 0.6504, 0.9911, 0.3457], ["Al", 0.5797, 0.6185, 0.1328], ["Al", 0.7628, 0.7522, 0.1893], ["O", 0.2461, 0.5472, 0.4649], ["Al", 0.9275, 0.7426, 0.3938], ["O", 0.5473, 0.7376, 0.8117], ["Al", 0.6296, 0.1952, 0.6087], ["O", 0.1776, 0.4508, 0.6615], ["O", 0.5112, 0.5832, 0.4195], ["O", 0.5426, 0.4717, 0.2179], ["O", 0.6516, 0.7617, 0.0809], ["O", 0.4051, 0.534, 0.6479], ["Al", 0.4342, 0.5066, 0.9592], ["O", 0.6105, 0.2465, 0.2688], ["O", 0.0242, 0.2371, 0.7669], ["O", 0.9326, 0.027, 0.6694], ["O", 0.2041, 0.5741, 0.1969], ["Al", 0.2057, 0.6476, 0.9038], ["O", 0.1947, 0.4968, 0.9202], ["O", 0.7439, 0.1407, 0.7044], ["O", 0.3266, 0.765, 0.3252], ["O", 0.1329, 0.0175, 0.8526], ["Al", 0.2703, 0.3952, 0.4575], ["Sn", 0.0851, 0.9475, 0.2465], ["Sn", 0.5945, 0.9122, 0.0207], ["Sn", 0.0398, 0.642, 0.1833], ["O", 0.9802, 0.4655, 0.8473], ["Sn", 0.3446, 0.2307, 0.9842], ["O", 0.4351, 0.6731, 0.1676], ["O", 0.9416, 0.3245, 0.3654], ["O", 0.4033, 0.1801, 0.3047], ["O", 0.3966, 0.9707, 0.4437], ["Sn", 0.1657, 0.8558, 0.7671], ["O", 0.2918, 0.0985, 0.6257], ["Sn", 0.2828, 0.8474, 0.4718], ["Al", 0.2587, 0.5849, 0.6252], ["Sn", 0.5447, 0.0975, 0.2168], ["O", 0.2432, 0.8919, 0.1563], ["O", 0.316, 0.302, 0.8166], ["O", 0.7944, 0.7935, 0.3397], ["O", 0.3698, 0.0695, 0.912], ["O", 0.7489, 0.451, 0.7656], ["O", 0.0451, 0.7788, 0.2839], ["Sn", 0.9323, 0.5921, 0.9655], ["Al", 0.7142, 0.4588, 0.6047], ["O", 0.9065, 0.588, 0.6325], ["O", 0.6814, 0.6311, 0.2423], ["O", 0.3465, 0.7171, 0.5648], ["O", 0.0378, 0.9596, 0.0807], ["O", 0.9342, 0.9593, 0.3703], ["O", 0.432, 0.8522, 0.0053], ["Sn", 0.4473, 0.3673, 0.6948], ["O", 0.7433, 0.5009, 0.4558], ["O", 0.0651, 0.122, 0.2505], ["O", 0.4906, 0.9384, 0.1853], ["Sn", 0.8972, 0.7405, 0.6955], ["Al", 0.7988, 0.9522, 0.3046], ["O", 0.3564, 0.8859, 0.7597], ["O", 0.9979, 0.8142, 0.7997], ["Al", 0.6404, 0.5143, 0.3342], ["O", 0.61, 0.3501, 0.6031], ["O", 0.0179, 0.1458, 0.4896], ["O", 0.876, 0.3691, 0.6078], ["O", 0.2323, 0.812, 0.9244], ["O", 0.8117, 0.9024, 0.1561], ["Al", 0.8723, 0.4646, 0.3654], ["Al", 0.4994, 0.6451, 0.5655], ["O", 0.0019, 0.4883, 0.1008], ["Sn", 0.8599, 0.0455, 0.0676], ["Al", 0.0082, 0.1169, 0.8654], ["Al", 0.0976, 0.1987, 0.1126], ["Al", 0.7867, 0.0014, 0.7697], ["O", 0.9792, 0.1699, 0.0173], ["O", 0.1307, 0.3134, 0.2081], ["O", 0.3508, 0.4116, 0.314], ["Sn", 0.6392, 0.5767, 0.8234], ["Al", 0.3837, 0.8242, 0.1756], ["O", 0.0775, 0.6773, 0.9979], ["O", 0.6272, 0.5887, 0.6448], ["Sn", 0.2191, 0.9712, 0.0008], ["O", 0.3609, 0.6373, 0.9227], ["O", 0.5081, 0.1989, 0.7278], ["O", 0.5362, 0.1304, 0.506], ["O", 0.5076, 0.446, 0.8354], ["O", 0.7664, 0.4144, 0.2675], ["Al", 0.4684, 0.3328, 0.2271], ["Sn", 0.7764, 0.249, 0.3231], ["O", 0.7614, 0.1927, 0.4907], ["O", 0.8076, 0.6554, 0.858], ["O", 0.2006, 0.2649, 0.4339], ["Sn", 0.5589, 0.9532, 0.4935], ["O", 0.5596, 0.9807, 0.6687], ["O", 0.1583, 0.2925, 0.9837], ["Sn", 0.1427, 0.3687, 0.8132], ["Sn", 0.4083, 0.0573, 0.7396], ["O", 0.2348, 0.1203, 0.0838], ["O", 0.9504, 0.5931, 0.3456], ["O", 0.7699, 0.8618, 0.688], ["O", 0.8223, 0.1077, 0.2336], ["O", 0.163, 0.9544, 0.3975], ["O", 0.573, 0.7924, 0.5663]]}, "run_times": ["r²SCAN and HSE06 on the channel's crystal in our DFT code (8 atoms): 41 s on 16 vCPUs (AMD EPYC).", "melt, quench and vibrations of the glass with PET-MAD, 6 runs (121 atoms): 2,527 to 3,013 s each on 4 vCPUs (AMD EPYC).", "r²SCAN relaxation of the glass in our DFT code, 6 runs (121 atoms): 102 to 208 s each on 16 vCPUs (AMD EPYC, Intel Xeon).", "levels of the glass in our DFT code, once with HSE06 and twice with dielectric-dependent PBE0, 6 runs (121 atoms): 276 to 430 s each on 16 vCPUs (AMD EPYC, Intel Xeon).", "melt and quench of the insulator on the channel with PET-MAD, 10 runs (243 atoms): 783 to 2,420 s each on 16 vCPUs (AMD EPYC, Intel Xeon).", "r²SCAN relaxation of the stack in our DFT code, 10 runs (243 atoms): 183 to 547 s each on 16 vCPUs (AMD EPYC, Intel Xeon)."]}